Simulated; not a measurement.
{"formula": "HfV2", "space_group": "I4_1/amd", "property": "relaxed structure and ground state", "method": {"name": "HSEsol", "program": "dft", "in_general": "The crystal is relaxed with density functional theory in a plane-wave PAW code, using HSEsol, a hybrid of PBEsol with a quarter of exact exchange at short range, with spin. DFT starts from a learned potential's guess (PET-MAD or PET-OMat) where that lies near the starting structure, and from the starting structure too where the guess goes far. A few collinear magnetic orders are tried wherever a moment survives, and the relaxation keeps the starting symmetry unless such an order lowers it. All this is at 0 K, for perfectly ordered crystals, without zero-point energy, spin–orbit coupling, a Hubbard U or long-range dispersion forces. Here r²SCAN relaxes each crystal first and searches its magnetic orders. HSEsol then relaxes it again on a coarser k-mesh, and its energy is corrected to the usual mesh by the change that r²SCAN shows between the two. In HSE06, where we tested it, that leaves an error of about 2 meV per atom in an insulator, and up to 20 in a metal. Where both functionals give a crystal no moments and a gap of over 0.15 eV, and r²SCAN shows that the coarser mesh displaces its structure, that is corrected in the same way.", "caveats": ["In a magnetic alloy or element, HSEsol has several states of the d orbitals, and one of lower symmetry may lie below this one. In our tests in HSE06 one did in four of eight such metals, by 0.04 to 0.21 eV per atom.", "HSEsol keeps HSE06's screening length, which HSE06's authors chose partly by its agreement with 13 solids' measured band gaps."]}, "notes": ["HSEsol began from r²SCAN's result, and ran on a coarser k-mesh. Its energy is corrected to the usual mesh by the change that r²SCAN shows between the two, which in a metal leaves it uncertain by 5 to 20 meV per atom."], "structure": {"origin_choice": 2, "cell": {"a": 5.536, "c": 6.57}, "sites": [["Hf", "4a", 0, 0.75, 0.125], ["V", "8d", 0, 0, 0.5]], "relaxed_in": "HSEsol", "starting_structure": "a measured one from the Crystallography Open Database", "before_relaxation": {"space_group": "Fd-3m", "origin_choice": 2, "cell": {"a": 7.387}, "sites": [["Hf", "8a", 0.125, 0.125, 0.125], ["V", "16d", 0.5, 0.5, 0.5]]}}, "values": {"volume_Å3_per_atom": 16.78, "density_g_per_cm3": 9.25, "formation_energy_eV_per_atom": -0.058, "band_gap_eV": 0.0, "magnetic_order": "antiferromagnetic", "net_spin_moment_μB_per_formula_unit": 0.0, "largest_atomic_spin_moment_μB": 1.58}, "measured": ["The calculation began from the structure of COD 1538991 (Rapp and Benediktsson, Physics Letters A 74, 449, 1979)."], "notes_on_the_results": {"notes": ["Relaxed HfV₂: space group I4_1/amd, 6 atoms in the primitive cell, 16.78 Å³ per atom, 9.25 g/cm³", "The crystal began in space group Fd-3m with 6 atoms in the primitive cell, and lost some of that symmetry.", "Neighbours: Hf has 12 V (4 at 2.83 and 8 at 3.20 Å) and 4 Hf at 3.22 Å. V has 6 V (4 at 2.56 and 2 at 2.77 Å) and 6 Hf (2 at 2.83 and 4 at 3.20 Å) [icosahedron].", "Formation energy: −0.058 eV per atom, from hcp Hf (space group P6_3/mmc) and bcc V (space group Im-3m, ferromagnetic in the lowest state that our search found in HSEsol, unlike the real metal).", "Magnetism: antiferromagnetic, with no net moment. Spins are parallel out to 2.54 Å, and opposed in all of the V–V pairs at 2.57 Å and in all at 2.77 Å. The moments within atomic spheres, whose radii are about 0.4 of each atom's shortest bond and so grow with it, are V ±1.58 μB. This order is the lowest that a search in r²SCAN found from eight collinear starts. In r²SCAN itself, the best order with opposed spins lies 21 meV per V below parallel spins.", "A second start, with a U on the open shells, didn't converge in at least one of the states that were compared. So a lower state may have been missed, which can lie 0.2 eV per atom below this one. In a magnetic alloy or element, HSEsol has several states of the d orbitals, and one of lower symmetry may lie below this one. In our tests in HSE06 one did in four of eight such metals, by 0.04 to 0.21 eV per atom.", "r²SCAN had relaxed the crystal to 16.77 Å³ per atom.", "Band gap (HSEsol): none, so it is a metal."]}, "run_times": {"this_calculation": ["r²SCAN single point, 20 runs: from 3 s (6 atoms, 7×7×7 k-mesh, light settings) to 2.8 min (12 atoms, 216 k-points, spin-polarised, light settings) on 4 vCPUs, summing to 21 min.", "r²SCAN single point, 5 runs (12 atoms, spin-polarised): from 32 s (567 k-points) to 87 s (216 k-points, light settings) on 16 vCPUs, summing to 5.0 min.", "r²SCAN relaxation, 2 runs (6 atoms, 7×7×7 k-mesh, spin-polarised): 54 s (5 steps) and 2.3 min (8 steps) on 4 vCPUs (Intel Xeon).", "r²SCAN relaxation (6 atoms, 7×7×7 k-mesh, spin-polarised, 8 steps): 15 s on one H100 GPU.", "r²SCAN relaxation, 3 runs (12 atoms, spin-polarised): from 37 s (192 k-points, 3 steps) to 4.8 min (245 k-points, 9 steps) on 16 vCPUs (Intel Xeon), summing to 6.7 min.", "HSEsol single point, 3 runs (spin-polarised): from 88 s (6 atoms, 128 k-points) to 9.5 min (12 atoms, 64 k-points) on 16 vCPUs, summing to 14 min.", "HSEsol single point, with its SCF unconverged, 2 runs (6 atoms, 128 k-points, spin-polarised): 24 to 45 s each on 16 vCPUs (Intel Xeon).", "HSEsol relaxation, 2 runs (spin-polarised): 7.5 min (6 atoms, 128 k-points, 5 steps) and 23 min (12 atoms, 64 k-points, 9 steps) on 16 vCPUs.", "Together these used 17 vCPU-hours and 15 s of an H100."]}}